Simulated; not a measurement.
{"material": "amorphous SiO₂/largely crystalline HfO₂ with an oxide layer of 75% Te and 25% La", "family": "dipole layers between amorphous silica and largely crystalline hafnia", "design": {"dopant": "Te", "codopant": "La", "share": 25}, "added_cations_1e14_per_cm2": {"La": 1.81, "Te": 5.44}, "method": "Learned potentials made this structure. NEP89 quenched the two films, and PET-MAD relaxed them, and then, with every mass set to 25 u, melted the middle of the stack at 5000 K, held it at 3200 K for 4.5 ps, cooled it to 1400 K in 9 ps and then to 100 K, and relaxed it. r²SCAN at 500 eV (PAW, Γ point, dipole correction) then relaxed it for up to 12 steps, towards 0.12 eV/Å. Atoms tagged 0 stayed where the potentials put them, and those tagged 2 moved as one body. The undoped stacks' and crystalline oxides' values were calculated beforehand in the DFT code, with the same PAW files. A threshold shift is the vacuum step of a blank, which is the same stack with a layer of HfO₂, less this stack's.", "check_against_measurements": "This method missed its check: for six elements, differences between mean shifts were 0.32 V off, where 0.25 was allowed and predicting no change gives 0.44. That supports a large change's direction, and not its size. The other quantities are unchecked. No measured shift was compared for Te.", "limits": "There is no silicon channel, gate metal or fixed charge, and the layer was put at the interface by hand. The potentials have no explicit long-range electrostatics. PET-MAD's energies favour large dipoles more than r²SCAN's do, so it probably exaggerates differences between layers. The slab's free faces can set its gap. The melt's height is fixed by an assumed volume for each oxide, which the added thickness mostly repeats.", "note": "This is one small glass. Its step scatters from glass to glass by 0.6 to 1.2 V, depending on the layer, so only the mean of many is a prediction. A state's shares are as the DFT code divides it among the atoms, and another division would give other shares.", "zero_of_the_shifts": "The blank only adds HfO₂ to HfO₂, which should shift nothing, yet its vacuum step lies 0.26 ± 0.05 V from that of the stack with no layer, for an unknown cause. So the zero of these shifts is unsure by about that much, and those from the blank were mostly more negative than the measured ones.", "threshold_shift_of_all_cells_V": {"mean": -0.716, "standard_error": 0.081, "cells": 128, "mean_from_the_stack_with_no_layer": -0.451}, "r2SCAN": {"vacuum_step_hafnia_less_silica_eV": -1.472, "slab_gap_eV": 3.64, "highest_filled_state_shares": {"O": 0.94, "Si": 0.0, "Hf": 0.04, "La": 0.0, "Te": 0.01}, "lowest_empty_state_shares": {"O": 0.44, "Si": 0.0, "Hf": 0.06, "La": 0.03, "Te": 0.47}, "threshold_shift_V": -0.913, "largest_force_left_eV_per_angstrom": 0.09, "dopants": {"La": {"effective_coordination_number": 5.14, "oxygen_bond_angstrom": 2.371, "share_of_its_oxygens_on_Si": 0.45, "share_of_its_oxygens_on_Hf": 0.27}, "Te": {"effective_coordination_number": 3.2, "oxygen_bond_angstrom": 1.909, "share_of_its_oxygens_on_Si": 0.11, "share_of_its_oxygens_on_Hf": 0.61}}, "Si_O_Si_bridges": 43, "oxygens_on_one_Si": 10, "O_O_bonds": 0}, "structure_from_the_learned_potentials": {"cell_angstrom": [10.5, 10.5, 30.0], "elements": "O Si Si Si O O O Si O O O Si Si O Si O Si Si Si O Si O O Si O O O Si Si O O O O O Si O O Si O O Si O O O O Si O O Si O O O O Si O Si O O O Si Si O O Si O O O O O O O O Hf O O Hf O O O O Hf O O Hf Hf O Hf O O O Hf O Hf O O O O O Hf O Hf O O O Hf O O Hf O O Hf Hf O O Hf O O O O Hf Hf O O O O Hf O Hf O O Hf O O O Hf O O O Hf O Hf O O Hf O La O O O O O O O Te Te La O O O Te O Te O O Te O Te", "tags": "11100011111001000110111001011001110001011000001100101011000001110010000121212211121221122211111221212111221211112122221122111122221211222222112111111111111111111111111", "positions_angstrom": [[2.077, 7.283, 18.884], [3.66, 4.544, 11.418], [6.716, 6.954, 9.17], [1.159, 3.825, 6.023], [6.919, 7.622, 6.039], [6.469, 1.469, 6.26], [9.974, 4.4, 10.028], [8.366, 4.415, 10.388], [1.309, 8.821, 13.004], [9.774, 1.202, 9.824], [5.014, 7.3, 19.358], [8.874, 3.632, 6.349], [10.361, 4.846, 8.524], [5.049, 5.26, 11.95], [3.841, 4.795, 5.827], [1.033, 4.197, 7.61], [7.846, 0.888, 6.938], [8.195, 1.448, 9.884], [4.114, 10.123, 10.197], [4.77, 3.497, 5.428], [6.378, 0.157, 12.011], [7.781, 3.014, 9.846], [3.22, 9.166, 11.157], [8.081, 8.376, 6.923], [1.217, 0.791, 8.26], [6.842, 9.92, 13.338], [1.856, 8.238, 7.441], [5.505, 8.601, 20.218], [0.354, 0.072, 9.424], [8.982, 2.022, 6.642], [10.392, 9.069, 8.893], [5.924, 7.344, 10.538], [5.636, 9.952, 10.721], [2.305, 3.252, 16.298], [2.26, 1.358, 7.157], [3.602, 4.779, 7.426], [3.718, 9.927, 8.65], [8.201, 5.488, 13.274], [2.317, 4.683, 5.235], [3.139, 7.018, 15.046], [3.769, 1.616, 12.103], [7.567, 8.204, 8.482], [1.594, 2.268, 6.008], [10.159, 4.002, 5.397], [4.715, 6.122, 5.505], [6.066, 3.047, 6.311], [2.428, 5.499, 11.717], [7.625, 0.886, 11.276], [0.318, 7.854, 7.916], [0.245, 6.421, 8.69], [1.035, 10.378, 10.858], [8.157, 9.908, 6.382], [2.624, 0.682, 12.818], [4.162, 3.597, 8.369], [3.454, 3.176, 12.315], [5.709, 6.746, 12.023], [7.372, 3.883, 5.787], [3.384, 2.216, 7.97], [7.768, 0.681, 8.523], [3.17, 9.232, 7.274], [5.41, 7.195, 6.515], [3.971, 4.057, 9.894], [7.633, 5.695, 9.675], [2.005, 9.851, 12.021], [5.585, 6.609, 8.03], [2.811, 0.039, 6.381], [3.741, 1.185, 10.536], [9.612, 7.793, 6.796], [8.996, 4.578, 7.671], [4.389, 8.449, 6.583], [5.712, 3.369, 7.883], [10.405, 9.56, 17.341], [4.187, 10.472, 24.337], [5.855, 5.078, 17.055], [5.66, 10.474, 22.952], [3.294, 0.005, 20.677], [2.895, 8.73, 24.709], [8.18, 6.972, 22.757], [1.812, 5.025, 21.024], [6.919, 8.43, 20.979], [2.758, 1.484, 17.698], [8.183, 3.473, 22.758], [9.648, 2.146, 21.164], [4.188, 3.473, 24.339], [6.772, 5.226, 23.243], [5.208, 10.036, 19.541], [0.377, 3.394, 20.047], [5.655, 6.974, 22.949], [0.088, 1.723, 24.76], [0.088, 8.724, 24.762], [6.106, 1.382, 18.992], [3.525, 5.127, 18.884], [8.022, 3.48, 20.632], [7.095, 1.626, 21.073], [10.332, 0.393, 19.36], [2.934, 10.474, 22.751], [5.335, 8.722, 24.765], [1.753, 8.829, 21.024], [9.44, 3.473, 24.34], [8.218, 4.47, 11.996], [1.521, 5.228, 23.238], [1.87, 1.875, 21.185], [7.084, 6.627, 12.879], [7.561, 6.338, 18.886], [1.525, 1.725, 23.236], [0.404, 6.976, 22.947], [7.801, 0.157, 19.109], [6.775, 1.723, 23.245], [4.35, 1.774, 20.314], [7.229, 1.71, 17.276], [9.083, 1.089, 17.689], [8.562, 6.844, 20.603], [5.66, 3.474, 22.952], [9.556, 4.947, 20.634], [1.524, 8.726, 23.235], [0.409, 10.475, 22.946], [0.086, 5.225, 24.762], [5.333, 5.224, 24.765], [2.132, 2.901, 19.004], [3.329, 3.493, 20.664], [9.437, 6.974, 24.339], [8.186, 10.467, 22.759], [7.052, 5.31, 21.084], [9.546, 8.791, 20.755], [8.383, 7.64, 16.541], [8.864, 0.294, 20.796], [2.932, 3.476, 22.755], [9.442, 10.471, 24.338], [8.146, 5.226, 24.713], [8.148, 1.726, 24.714], [0.577, 8.976, 19.345], [2.892, 5.229, 24.708], [4.212, 8.617, 21.221], [9.859, 7.235, 18.933], [6.773, 8.724, 23.242], [2.928, 6.983, 22.753], [0.407, 3.476, 22.947], [2.896, 1.726, 24.708], [4.184, 6.975, 24.338], [5.336, 1.723, 24.765], [3.212, 6.739, 20.61], [4.653, 1.351, 17.532], [8.146, 8.723, 24.715], [5.787, 5.358, 19.161], [10.176, 2.174, 16.313], [1.387, 6.635, 13.382], [5.272, 1.265, 12.642], [5.454, 2.881, 15.118], [7.572, 4.717, 14.632], [6.364, 3.435, 19.342], [2.372, 10.369, 18.905], [0.618, 4.904, 18.339], [1.961, 0.701, 15.968], [9.316, 6.108, 17.466], [1.176, 2.226, 15.193], [6.204, 0.709, 15.285], [0.381, 6.781, 16.462], [4.718, 7.714, 12.909], [4.504, 5.184, 20.991], [4.799, 7.849, 14.852], [9.217, 2.911, 18.88], [9.646, 8.863, 15.766], [8.443, 10.338, 15.951], [9.644, 6.048, 13.615], [5.712, 4.677, 15.224], [4.424, 9.61, 15.219], [2.123, 5.787, 17.597]]}, "structure_after_r2SCAN": {"cell_angstrom": [10.5, 10.5, 30.0], "elements": "O Si Si Si O O O Si O O O Si Si O Si O Si Si Si O Si O O Si O O O Si Si O O O O O Si O O Si O O Si O O O O Si O O Si O O O O Si O Si O O O Si Si O O Si O O O O O O O O Hf O O Hf O O O O Hf O O Hf Hf O Hf O O O Hf O Hf O O O O O Hf O Hf O O O Hf O O Hf O O Hf Hf O O Hf O O O O Hf Hf O O O O Hf O Hf O O Hf O O O Hf O O O Hf O Hf O O Hf O La O O O O O O O Te Te La O O O Te O Te O O Te O Te", "tags": "11100011111001000110111001011001110001011000001100101011000001110010000121212211121221122211111221212111221211112122221122111122221211222222112111111111111111111111111", "positions_angstrom": [[2.212, 6.812, 18.509], [3.756, 4.484, 11.437], [6.724, 6.949, 9.159], [1.159, 3.825, 6.023], [6.919, 7.622, 6.039], [6.469, 1.469, 6.26], [9.982, 4.38, 10.016], [8.369, 4.396, 10.346], [1.406, 8.766, 12.975], [9.811, 1.179, 9.844], [5.117, 6.856, 19.028], [8.874, 3.632, 6.349], [10.361, 4.846, 8.524], [5.176, 5.181, 11.88], [3.841, 4.795, 5.827], [1.033, 4.197, 7.61], [7.846, 0.888, 6.938], [8.233, 1.435, 9.87], [4.187, 10.108, 10.159], [4.77, 3.497, 5.428], [6.462, 0.023, 11.893], [7.801, 2.991, 9.806], [3.343, 9.148, 11.158], [8.081, 8.376, 6.923], [1.217, 0.791, 8.26], [6.9, 9.673, 13.148], [1.856, 8.238, 7.441], [5.606, 8.157, 19.881], [0.388, 0.054, 9.43], [8.982, 2.022, 6.642], [10.392, 9.069, 8.893], [5.944, 7.336, 10.53], [5.738, 9.926, 10.552], [2.364, 2.716, 15.892], [2.26, 1.358, 7.157], [3.602, 4.779, 7.426], [3.718, 9.927, 8.65], [8.253, 5.453, 13.199], [2.317, 4.683, 5.235], [3.216, 6.905, 15.09], [3.883, 1.554, 12.082], [7.567, 8.204, 8.482], [1.594, 2.268, 6.008], [10.159, 4.002, 5.397], [4.715, 6.122, 5.505], [6.066, 3.047, 6.311], [2.528, 5.414, 11.803], [7.691, 0.862, 11.266], [0.318, 7.854, 7.916], [0.245, 6.421, 8.69], [1.127, 10.336, 10.833], [8.157, 9.908, 6.382], [2.715, 0.637, 12.787], [4.162, 3.597, 8.369], [3.628, 3.112, 12.337], [5.762, 6.695, 11.996], [7.372, 3.883, 5.787], [3.384, 2.216, 7.97], [7.768, 0.681, 8.523], [3.17, 9.232, 7.274], [5.41, 7.195, 6.515], [3.966, 4.028, 9.893], [7.643, 5.686, 9.651], [2.098, 9.791, 11.994], [5.585, 6.609, 8.03], [2.811, 0.039, 6.381], [3.826, 1.165, 10.514], [9.612, 7.793, 6.796], [8.996, 4.578, 7.671], [4.389, 8.449, 6.583], [5.712, 3.369, 7.883], [10.452, 9.091, 16.997], [4.293, 10.01, 23.978], [5.901, 4.758, 16.81], [5.766, 10.011, 22.594], [3.387, -0.467, 20.318], [3.001, 8.268, 24.351], [8.286, 6.509, 22.399], [1.914, 4.547, 20.681], [7.026, 7.991, 20.626], [2.815, 1.029, 17.313], [8.289, 3.01, 22.4], [9.746, 1.674, 20.82], [4.294, 3.01, 23.981], [6.878, 4.763, 22.885], [5.285, 9.58, 19.192], [0.512, 2.933, 19.748], [5.761, 6.512, 22.591], [0.194, 1.26, 24.402], [0.194, 8.262, 24.404], [6.178, 0.948, 18.698], [3.628, 4.658, 18.605], [8.137, 3.023, 20.285], [7.197, 1.17, 20.731], [10.43, -0.051, 19.008], [3.04, 10.011, 22.393], [5.441, 8.259, 24.407], [1.863, 8.369, 20.654], [9.546, 3.01, 23.982], [8.226, 4.416, 11.949], [1.627, 4.765, 22.88], [1.952, 1.447, 20.82], [7.146, 6.604, 12.839], [7.71, 5.857, 18.549], [1.631, 1.262, 22.878], [0.51, 6.514, 22.589], [7.88, -0.279, 18.771], [6.881, 1.26, 22.887], [4.454, 1.301, 20.039], [7.322, 1.359, 17.02], [9.167, 0.69, 17.394], [8.71, 6.376, 20.253], [5.766, 3.012, 22.594], [9.674, 4.491, 20.324], [1.63, 8.263, 22.877], [0.515, 10.012, 22.588], [0.192, 4.762, 24.404], [5.439, 4.762, 24.407], [2.25, 2.431, 18.637], [3.466, 3.043, 20.312], [9.543, 6.511, 23.981], [8.292, 10.004, 22.401], [7.169, 4.865, 20.741], [9.67, 8.332, 20.386], [8.508, 7.174, 16.219], [8.962, -0.182, 20.445], [3.038, 3.013, 22.397], [9.548, 10.008, 23.98], [8.252, 4.763, 24.355], [8.254, 1.263, 24.356], [0.688, 8.525, 18.963], [2.998, 4.767, 24.35], [4.327, 8.163, 20.9], [10.001, 6.753, 18.571], [6.879, 8.261, 22.884], [3.034, 6.52, 22.395], [0.513, 3.013, 22.589], [3.002, 1.264, 24.35], [4.29, 6.513, 23.979], [5.442, 1.26, 24.407], [3.32, 6.284, 20.268], [4.725, 0.967, 17.22], [8.252, 8.26, 24.357], [5.917, 4.934, 18.877], [10.19, 1.762, 15.971], [1.451, 6.562, 13.435], [5.362, 1.096, 12.589], [5.617, 2.709, 14.839], [7.645, 4.648, 14.528], [6.42, 2.99, 19.061], [2.465, 9.91, 18.543], [0.736, 4.436, 18.009], [1.871, 0.2, 15.664], [9.47, 5.645, 17.098], [1.172, 1.727, 14.833], [6.264, 0.523, 15.068], [0.56, 6.278, 16.12], [4.724, 7.566, 12.916], [4.609, 4.752, 20.697], [4.866, 7.704, 14.839], [9.322, 2.486, 18.567], [9.63, 8.499, 15.431], [8.425, 9.911, 15.706], [9.693, 6.025, 13.504], [5.769, 4.498, 14.982], [4.483, 9.469, 15.089], [2.251, 5.297, 17.272]]}, "run_times": ["melt and quench of 2 cells with the learned potential PET-MAD, 64 runs (167 atoms): 2,096 to 5,328 s each on 4 vCPUs (AMD EPYC, Intel Xeon).", "r²SCAN relaxation, 128 runs (167 atoms): 142 to 1,165 s each on 16 vCPUs (AMD EPYC, Intel Xeon).", "HSE06 single point, 4 runs (167 atoms): 651 to 1,505 s each on 16 vCPUs (AMD EPYC, Intel Xeon)."]}